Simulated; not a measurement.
{"reaction": "[SbI3]2 → 2 SbI3", "what": "Splitting the dimer of antimony triiodide, in the gas", "about": "Each species is calculated as one uncharged molecule in vacuum, in its lowest form found, whatever its form in a real solid, liquid or vapour. Molecules are chosen to fill series, and some have never been made.", "series": ["Splitting the dimer of MI3, in the gas", "Splitting the dimer of SbZ3, in the gas"], "method": {"program": "The DFT code, in Gaussian basis sets, with all electrons and scalar relativity (X2C).", "structures": "Shapes, conformers and spins were searched with the learned potential OrbMol-v2. The lowest few of each spin were then relaxed in PBE0-D3(BJ), which also gave the harmonic vibrations. That used x2c-TZVPPall on C and H, and the energies' basis on other atoms.", "energies": "Single points on those structures, each with a search for lower electronic states, in x2c-TZVPPall (quadruple zeta from K on) with added diffuse functions, and with no counterpoise correction. Open shells are unrestricted, and so is a singlet where that lowers it. Each species has the spin that is lowest in ωB97M-V, which is the main method. ωB97M(2) is a double hybrid.", "CCSD(T)": "On restricted Hartree–Fock orbitals, in x2c-TZVPPall, plus MP2's change on going to x2c-QZVPPall with added diffuse functions. Hf to Hg instead have cc-pwCVTZ-PP and cc-pwCVQZ-PP, with core potentials. The valence is correlated, with any shells just under it, and the rest is frozen. It isn't extrapolated to a complete basis.", "thermal_terms": "An ideal gas at 1 bar, of rigid rotors with PBE0-D3(BJ)'s unscaled harmonic vibrations. The entropy of modes under about 100 cm⁻¹ is damped by Grimme's formula. Only one conformer counts, so entropies and free energies of floppy molecules are rough. All the methods share these terms, and the spin–orbit shift.", "charges_and_bond_orders": "Intrinsic charges and spin populations come from the DFT code's own form of intrinsic atomic orbitals, and bond orders are Wiberg–Mayer indices in similar orbitals.", "spin_orbit_coupling": "Its shift is that of self-consistent two-component PBE0, in a triple-zeta basis with spin–orbit core potentials on heavy atoms. A light degenerate radical has its first-order lowering instead, and a free F, Cl or Br atom has its hydride's shift plus that lowering (an atom's from the DFT code's built-in PBE atom)."}, "check_against_measurements": "This reaction counts as unchecked, as the check had too few cases like it. On 20 measured enthalpies of splitting dimers (halides of Li, Na, K, Al, Ga, In, Sn and Fe, and Al2Me6), ωB97M-V is off by a mean of 5 kJ/mol (3.1%), and passes the marks that were set beforehand.", "check_of_the_search": "Of 139 random reactions that were searched again, with 2.5 times the effort and other random starts, 0 of 263 species and 2 of 32 saddles came out over 4 kJ/mol lower. The largest fall in a barrier was 41 kJ/mol (13%). The reaction enthalpies moved by a mean of 0.1 kJ/mol (0.04%). That leaves out 1 whose repeat hadn't ended.", "products_less_reactants": {"enthalpy_at_298_K_kJ_per_mol": {"ωB97M-V": 31.2, "PBE0-D3(BJ)": 39.3, "r²SCAN-D4": 25.5, "ωB97M(2)": 33.4, "CCSD(T)": 33.9}, "agreement": "The 5 values agree on its sign. They span 14 kJ/mol, or 44% of ωB97M-V's.", "its_parts_kJ_per_mol": {"ωB97M-V electronic energy": 36.8, "spin–orbit shift": -0.8, "PBE0-D3(BJ) zero-point energy": -0.8, "heating to 298 K": -4.1}, "PBE0-D3(BJ)_entropy_at_298_K_J_per_mol_K": 172, "ωB97M-V_Gibbs_energy_at_1_bar_kJ_per_mol": {"298 K": -20, "500 K": -60, "700 K": -100}, "D3(BJ)_dispersion's_part_of_PBE0's_value_kJ_per_mol": 29.7}, "ceilings_on_the_rate": {"method": "A rough ceiling, as no path was searched: the equilibrium constant, times the rate at which the two products would rejoin if every collision of hard spheres 5 Å across did so, and at most kT/h. A barrier to rejoining, a change of spin or the need to line up makes the real rate lower, perhaps by powers of ten. It's the forward rate alone, in the high-pressure limit, so a small molecule at a reactor's pressure can be far slower, and a surface far faster. The rates aren't checked against measurements, and an error of 10 kJ/mol changes one 8-fold at 300 °C. The methods share their entropies, whose error can be tenfold too, and isn't in the spread.", "200 °C": "In every method it's at the cap that kT/h sets, 10^13.0 per s, so the energies don't limit it.", "300 °C": "In every method it's at the cap that kT/h sets, 10^13.1 per s, so the energies don't limit it.", "400 °C": "In every method it's at the cap that kT/h sets, 10^13.1 per s, so the energies don't limit it."}, "species": [{"species": "[SbI3]2", "name": "antimony triiodide dimer", "formula": "I6Sb2", "spin": "singlet", "starts_relaxed": {"by the learned potential": 48, "by DFT, until clearly higher": 5}, "in_PBE0-D3(BJ)": {"bonds_to_the_centre": [{"ligand": "I", "count": 3, "distances_Å": {"Sb–I": 2.737}, "bond_order": 0.92, "relaxed_force_constant_N_per_m": 126, "ligand's_intrinsic_charge_e": -0.18}, {"ligand": "I", "count": 1, "distances_Å": {"Sb–I": 2.756}, "bond_order": 0.88, "relaxed_force_constant_N_per_m": 120, "ligand's_intrinsic_charge_e": -0.2}, {"ligand": "I", "count": 2, "distances_Å": {"Sb–I": 2.724}, "bond_order": 0.93, "relaxed_force_constant_N_per_m": 134, "ligand's_intrinsic_charge_e": -0.21}], "angles_degrees": {"I–Sb–I": [98, 99]}, "distance_between_the_centres_Å": 4.258, "bond_order_between_the_centres": 0.0, "centre's_charge_e": {"intrinsic": 0.59, "Bader": 1.02}, "dipole_moment_D": 1.49, "highest_filled_level_eV": -7.37, "orbital_gap_eV": 4.44, "zero_point_energy_kJ_per_mol": 10.2, "entropy_at_298_K_J_per_mol_K": 604, "strongest_harmonic_infrared_bands_[cm⁻¹,km/mol]": [[188, 106], [198, 64]], "atoms_Å": "Sb 0.000 0.000 0.000; I -2.620 -0.160 -0.778; I -0.142 2.308 1.467; I -0.125 -1.762 2.079; Sb -1.994 3.442 -1.518; I 0.196 2.333 -2.771; I -1.070 5.999 -1.351; I -3.588 3.679 -3.717"}}, {"species": "SbI3", "name": "antimony triiodide", "formula": "I3Sb", "spin": "singlet", "starts_relaxed": {"by the learned potential": 16, "by DFT, until clearly higher": 3}, "in_PBE0-D3(BJ)": {"bonds_to_the_centre": [{"ligand": "I", "count": 3, "distances_Å": {"Sb–I": 2.716}, "bond_order": 0.96, "relaxed_force_constant_N_per_m": 142, "ligand's_intrinsic_charge_e": -0.19}], "angles_degrees": {"I–Sb–I": [99]}, "centre's_charge_e": {"intrinsic": 0.58, "Bader": 0.99}, "dipole_moment_D": 1.47, "highest_filled_level_eV": -7.5, "orbital_gap_eV": 4.8, "zero_point_energy_kJ_per_mol": 4.7, "entropy_at_298_K_J_per_mol_K": 388, "strongest_harmonic_infrared_bands_[cm⁻¹,km/mol]": [[199, 66]], "atoms_Å": "Sb 0.000 0.000 0.000; I 2.210 -1.335 -0.842; I 1.096 2.445 0.441; I -0.116 -0.906 2.558"}}], "notes_on_the_results": {"remarks": ["The lowest dimer found is a loose pair, with no bonded bridge."]}, "run_times": ["search over shapes, conformers and spins, with the learned potential OrbMol-v2, 2 runs (4 to 8 atoms): 17 to 49 s each on 4 vCPUs (AMD EPYC).", "PBE0-D3(BJ) relaxations and vibrations, in the DFT code (8 atoms): 1,444 s on 16 vCPUs (AMD EPYC).", "single points in four functionals, with PBE0's charges and bond orders, in the DFT code (8 atoms): 142 s on 16 vCPUs (AMD EPYC).", "PBE0-D3(BJ) relaxations and vibrations, in the DFT code (4 atoms): 647 s on 4 vCPUs (AMD EPYC).", "single points in four functionals, with PBE0's charges and bond orders, in the DFT code (4 atoms): 153 s on 4 vCPUs (AMD EPYC).", "PBE0 single points without and with spin–orbit coupling, in the DFT code (8 atoms): 43 s on 8 vCPUs (AMD EPYC).", "CCSD(T) in a triple-zeta basis, and MP2 in a quadruple-zeta one, in the DFT code (8 atoms): 28 s on one H200.", "PBE0 single points without and with spin–orbit coupling, in the DFT code (4 atoms): 13 s on 4 vCPUs (AMD EPYC).", "CCSD(T) in a triple-zeta basis, and MP2 in a quadruple-zeta one, in the DFT code (4 atoms): 37 s on 16 vCPUs (AMD EPYC)."]}